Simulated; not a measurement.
{"formula": "RuRhAl2", "space_group": "Fm-3m", "property": "optical response and colour of a metal", "method": {"name": "r²SCAN", "program": "dft", "known_error": "In our tests on 21 metals, its reflectance near 633 nm missed the measured one by 4 percentage points in the median, but by 19 to 28 in copper, TiN and AuAl₂, and in an earlier test by 38 in VN."}, "notes": ["The spectrum is that of independent particles, without local fields or spin–orbit coupling. The free electrons' damping isn't calculated, but taken as 0.1 eV. The transitions between bands are smeared by 0.1 eV, and their lifetimes, which would smooth peaks and dips, are left out.", "A reflectance is a flat surface's at normal incidence, and the colour is that of its mirror reflection in daylight. They and ε are means over polarisations. The film is free-standing and has that mean ε, and the sunlight is AM1.5G. The sphere is far smaller than the wavelength, and a value for a range is a mean over photon energy. The dip is the lowest clear local minimum from 390 to 750 nm, and its place is only rough.", "The lowest plasmon is taken as the first energy at which ε₁ rises through zero with an ε₂ under 2, or under 5 if that zero is sharp. The strongest peak of energy loss can lie far higher. Over 8 eV ε₁ often grazes zero, so the plasmon can be many eV wide, and another zero could have counted. Its energy hasn't been tested against measurement."], "structure": {"cell": {"a": 5.951}, "sites": [["Ru", "4a", 0, 0, 0], ["Rh", "4b", 0.5, 0.5, 0.5], ["Al", "8c", 0.25, 0.25, 0.25]], "relaxed_in": "r²SCAN", "starting_structure": "a calculated one from the Open Quantum Materials Database"}, "values": {"unscreened_plasma_energy_of_free_electrons_eV": 6.45, "lowest_plasmon_eV": 19.9, "interband_onset_eV": null, "reflectance_percent": {"450 nm": 39, "550 nm": 38, "633 nm": 36, "650 nm": 35}, "permittivity_at_633_nm": {"ε1": 3.2, "ε2": 9.1}, "dip_in_reflectance": {"wavelength_nm": 670, "reflectance_percent": 34}, "interband_ε2": {"0.5 eV": 28, "0.75 eV": 11, "1 eV": 5.4, "1.25 eV": 4.2, "1.5 eV": 5.0, "2 eV": 9.0, "3 eV": 13, "5 eV": 5.2}, "colour_CIELAB": {"L*": 68, "a*": -1, "b*": -1, "C*": 2}, "sunlight_absorbed_by_an_opaque_piece_percent": 43, "daylight_through_a_10_nm_film_percent": 40, "absorption_of_a_small_sphere_in_water_um2_per_um3": {"400 to 700 nm": 17, "700 to 1350 nm": 12}, "mean_interband_ε2_from_800_to_2500_nm": 8.6}, "ground_state": {"method": "r²SCAN", "program": "dft", "energy_above_hull_meV_per_atom": 0, "magnetic_order": "none"}, "notes_on_the_results": {"notes": ["The DFT code found the electrons' ground state again for the spectrum, with its own PAW datasets, at the structure that an earlier build had relaxed. The spectrum's ε₁ includes, at each photon energy, the part from the empty bands above those that are summed, and from the atoms' cores where their datasets allow that.", "The mean ε₁ first rises through zero at 1.73 eV, but with an ε₂ of 7.1 that is too damped to count as a plasmon. The lowest zero that is sharp, or has little loss, is the plasmon at 19.90 eV.", "Up to 8 eV, the mean ε₂ of the transitions between bands has local peaks of 13 at 3.0 eV and 11 at 6.9 eV. It is already over 1 at 0.3 eV, the lowest energy that is looked at, so no onset is given. A clear window, in which it stays under 1 just above the plasmon, is looked for only where the plasmon lies under 5 eV.", "Between 0.5 and 5 eV, a small sphere of it in water absorbs with its most prominent peak at 4.98 eV, where its cross-section for each volume is 67 μm² per μm³ and ε is 0.22 + 5.3i. The sphere's plasmon needs ε₁ near −3.5 and a small ε₂."]}, "run_times": {"this_property": ["r²SCAN single point with independent-particle optics (4 atoms, 10×10×10 k-mesh, 28 empty bands, k·p interpolation between the k-points): 15 s on 16 vCPUs (Intel Xeon)."]}}